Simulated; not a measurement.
{"material": "amorphous SiO₂/largely crystalline HfO₂ with an oxide layer of 50% Ge and 50% In", "family": "dipole layers between amorphous silica and largely crystalline hafnia", "design": {"dopant": "In", "codopant": "Ge", "share": 50}, "added_cations_1e14_per_cm2": {"Ge": 3.63, "In": 3.63}, "method": "Learned potentials made this structure. NEP89 quenched the two films, and PET-MAD relaxed them, and then, with every mass set to 25 u, melted the middle of the stack at 5000 K, held it at 3200 K for 4.5 ps, cooled it to 1400 K in 9 ps and then to 100 K, and relaxed it. r²SCAN at 500 eV (PAW, Γ point, dipole correction) then relaxed it for up to 12 steps, towards 0.12 eV/Å. Atoms tagged 0 stayed where the potentials put them, and those tagged 2 moved as one body. The undoped stacks' and crystalline oxides' values were calculated beforehand in the DFT code, with the same PAW files. A threshold shift is the vacuum step of a blank, which is the same stack with a layer of HfO₂, less this stack's.", "check_against_measurements": "This method missed its check: for six elements, differences between mean shifts were 0.32 V off, where 0.25 was allowed and predicting no change gives 0.44. That supports a large change's direction, and not its size. The other quantities are unchecked. No measured shift was compared for Ge. No measured shift was compared for In.", "limits": "There is no silicon channel, gate metal or fixed charge, and the layer was put at the interface by hand. The potentials have no explicit long-range electrostatics. PET-MAD's energies favour large dipoles more than r²SCAN's do, so it probably exaggerates differences between layers. The slab's free faces can set its gap. The melt's height is fixed by an assumed volume for each oxide, which the added thickness mostly repeats.", "note": "This is one small glass. Its step scatters from glass to glass by 0.6 to 1.2 V, depending on the layer, so only the mean of many is a prediction. A state's shares are as the DFT code divides it among the atoms, and another division would give other shares.", "zero_of_the_shifts": "The blank only adds HfO₂ to HfO₂, which should shift nothing, yet its vacuum step lies 0.26 ± 0.05 V from that of the stack with no layer, for an unknown cause. So the zero of these shifts is unsure by about that much, and those from the blank were mostly more negative than the measured ones. This layer's mean shift is negative from the blank and positive from the stack with no layer, so the calculation doesn't show which way it moves a threshold.", "threshold_shift_of_all_cells_V": {"mean": -0.031, "standard_error": 0.067, "cells": 126, "mean_from_the_stack_with_no_layer": 0.234}, "r2SCAN": {"vacuum_step_hafnia_less_silica_eV": -1.746, "slab_gap_eV": 3.435, "highest_filled_state_shares": {"O": 0.94, "Si": 0.0, "Hf": 0.02, "Ge": 0.0, "In": 0.02}, "lowest_empty_state_shares": {"O": 0.56, "Si": 0.01, "Hf": 0.07, "Ge": 0.07, "In": 0.29}, "threshold_shift_V": 0.324, "largest_force_left_eV_per_angstrom": 0.114, "dopants": {"Ge": {"effective_coordination_number": 4.34, "oxygen_bond_angstrom": 1.784, "share_of_its_oxygens_on_Si": 0.25, "share_of_its_oxygens_on_Hf": 0.56}, "In": {"effective_coordination_number": 4.4, "oxygen_bond_angstrom": 2.114, "share_of_its_oxygens_on_Si": 0.06, "share_of_its_oxygens_on_Hf": 0.75}}, "Si_O_Si_bridges": 45, "oxygens_on_one_Si": 6, "O_O_bonds": 0}, "structure_from_the_learned_potentials": {"cell_angstrom": [10.5, 10.5, 29.0], "elements": "O O Si O O O O O O Si Si O Si Si Si O O O Si O O O Si O O O Si Si O O Si O O O Si O Si O O Si O O O O O Si O Si O Si Si O O Si Si Si O O O O O Si O O O O Si Si O O O O Hf Hf O Hf O O Hf O Hf O O Hf Hf O Hf O Hf O O O O O O Hf O O O O O Hf O Hf O O Hf Hf O O Hf O O O O O O O O O Hf O O O O Hf O O Hf Hf Hf O O Hf O Hf Hf O O O O O Hf O O O O Ge In O O In O O Ge O O O Ge In In Ge O O O O", "tags": "1000010001111101010001000001111010010001110111011001110010010001001010101112121211112221212222111111221111212121222121221211221211112222222211221111111111111111111111", "positions_angstrom": [[5.421, 4.559, 10.114], [2.27, 1.735, 8.35], [4.449, 5.534, 6.153], [8.019, 7.15, 5.16], [8.524, 3.012, 6.385], [10.281, 5.044, 10.463], [5.318, 6.712, 5.412], [0.569, 9.319, 8.6], [6.514, 10.289, 7.65], [2.99, 0.787, 9.513], [2.09, 7.454, 11.92], [5.728, 8.474, 9.603], [1.215, 1.837, 11.754], [3.836, 1.221, 14.451], [6.81, 8.898, 8.468], [8.286, 2.592, 13.494], [5.598, 1.404, 5.787], [8.318, 9.059, 9.099], [6.651, 0.181, 6.052], [6.735, 7.722, 7.358], [9.37, 0.597, 7.804], [4.767, 2.469, 14.884], [8.494, 4.187, 7.497], [1.124, 5.967, 8.276], [9.398, 8.479, 6.851], [2.342, 7.92, 7.129], [1.857, 1.486, 6.763], [9.675, 3.562, 10.151], [4.453, 1.079, 10.202], [2.892, 3.866, 16.444], [7.392, 2.971, 12.199], [7.057, 4.287, 8.198], [4.215, 4.594, 12.317], [2.818, 5.676, 6.059], [5.484, 4.293, 8.542], [2.006, 3.17, 12.33], [4.62, 2.615, 6.285], [8.17, 0.663, 5.616], [8.886, 5.684, 7.081], [5.129, 8.243, 11.105], [2.128, 5.94, 12.584], [5.76, 6.797, 11.634], [1.88, 10.378, 6.531], [3.54, 8.014, 11.367], [0.115, 2.399, 10.717], [1.111, 5.777, 9.865], [4.791, 5.529, 7.748], [2.661, 4.583, 11.885], [6.344, 1.767, 11.896], [1.972, 9.331, 7.764], [1.638, 6.504, 6.809], [8.253, 3.262, 10.856], [2.314, 1.506, 15.039], [5.545, 5.174, 11.607], [9.27, 1.555, 6.481], [6.573, 7.714, 5.738], [1.229, 7.235, 10.548], [0.367, 1.914, 6.204], [4.869, 4.063, 5.553], [3.988, 1.03, 12.852], [4.868, 2.918, 7.887], [9.285, 6.987, 6.199], [3.149, 9.836, 8.756], [6.715, 4.447, 12.477], [9.59, 3.572, 8.525], [6.321, 9.27, 5.266], [5.091, 0.751, 11.682], [9.541, 9.507, 8.107], [2.043, 0.808, 10.82], [3.066, 2.214, 5.966], [2.385, 4.82, 10.285], [0.346, 6.641, 5.808], [4.881, 4.199, 19.711], [6.643, 6.679, 18.107], [10.475, 8.737, 19.476], [3.191, 0.758, 22.303], [8.463, 5.555, 18.121], [8.441, 9.85, 21.824], [4.791, 9.856, 19.52], [6.69, 7.444, 23.837], [8.549, 9.73, 19.711], [6.627, 3.107, 19.702], [3.248, 5.731, 20.2], [6.839, 1.618, 18.131], [10.191, 6.005, 22.314], [3.187, 4.631, 23.787], [8.444, 3.341, 23.41], [8.335, 0.059, 17.891], [4.942, 8.592, 23.408], [5.258, 7.954, 18.911], [1.442, 7.122, 22.021], [4.94, 1.876, 22.017], [4.941, 7.124, 22.019], [3.189, 9.882, 23.771], [4.806, 5.472, 18.087], [9.969, 7.037, 18.513], [1.421, 6.231, 18.368], [2.902, 8.575, 19.616], [10.34, 2.144, 15.499], [4.278, 10.308, 15.18], [10.189, 7.444, 23.837], [3.191, 6.005, 22.314], [3.242, 0.596, 20.215], [8.372, 4.3, 19.755], [9.706, 10.08, 14.788], [10.105, 0.648, 20.163], [6.69, 6.008, 22.311], [1.423, 4.626, 19.718], [10.195, 2.191, 23.83], [0.992, 1.068, 18.219], [8.441, 8.595, 23.409], [7.322, 2.201, 16.19], [8.446, 4.6, 21.831], [1.445, 1.875, 22.012], [1.436, 9.847, 21.823], [6.745, 0.282, 20.123], [6.693, 9.887, 23.78], [6.319, 5.274, 16.039], [4.946, 9.848, 21.825], [10.196, 4.634, 23.788], [1.547, 10.068, 19.622], [3.191, 2.188, 23.837], [6.658, 5.63, 20.078], [0.713, 3.588, 18.005], [4.936, 4.598, 21.831], [4.94, 3.341, 23.412], [7.167, 7.751, 16.46], [6.691, 4.634, 23.782], [3.355, 7.01, 18.484], [4.882, 3.909, 16.206], [0.396, 7.804, 14.737], [3.356, 7.885, 16.675], [8.44, 7.124, 22.02], [10.193, 0.756, 22.304], [6.691, 2.194, 23.833], [1.441, 8.591, 23.408], [6.691, 0.758, 22.305], [3.193, 7.442, 23.84], [10.19, 9.885, 23.779], [8.442, 1.875, 22.017], [10.102, 5.784, 20.195], [10.316, 3.304, 20.285], [1.444, 3.34, 23.41], [1.441, 4.596, 21.829], [5.521, 9.669, 11.82], [9.174, 4.401, 15.478], [0.617, 1.009, 12.989], [10.317, 2.162, 18.935], [0.829, 4.239, 15.986], [3.026, 3.308, 19.498], [9.05, 7.397, 14.172], [2.806, 2.114, 17.736], [8.696, 2.61, 18.488], [10.043, 7.9, 16.732], [0.659, 0.656, 14.719], [5.018, 2.791, 17.833], [3.034, 10.422, 17.795], [1.515, 9.611, 15.48], [8.647, 2.741, 15.203], [7.968, 6.114, 15.211], [8.508, 9.292, 16.237], [3.122, 9.544, 16.252], [8.068, 7.924, 19.065], [1.047, 6.077, 15.242], [5.556, 0.149, 17.919], [1.399, 8.334, 13.043]]}, "structure_after_r2SCAN": {"cell_angstrom": [10.5, 10.5, 29.0], "elements": "O O Si O O O O O O Si Si O Si Si Si O O O Si O O O Si O O O Si Si O O Si O O O Si O Si O O Si O O O O O Si O Si O Si Si O O Si Si Si O O O O O Si O O O O Si Si O O O O Hf Hf O Hf O O Hf O Hf O O Hf Hf O Hf O Hf O O O O O O Hf O O O O O Hf O Hf O O Hf Hf O O Hf O O O O O O O O O Hf O O O O Hf O O Hf Hf Hf O O Hf O Hf Hf O O O O O Hf O O O O Ge In O O In O O Ge O O O Ge In In Ge O O O O", "tags": "1000010001111101010001000001111010010001110111011001110010010001001010101112121211112221212222111111221111212121222121221211221211112222222211221111111111111111111111", "positions_angstrom": [[5.413, 4.585, 10.118], [2.27, 1.735, 8.35], [4.449, 5.534, 6.153], [8.019, 7.15, 5.16], [8.524, 3.012, 6.385], [10.297, 5.106, 10.455], [5.318, 6.712, 5.412], [0.569, 9.319, 8.6], [6.514, 10.289, 7.65], [3.023, 0.8, 9.487], [2.105, 7.555, 11.86], [5.73, 8.513, 9.602], [1.292, 1.95, 11.704], [3.903, 1.492, 14.34], [6.81, 8.898, 8.468], [8.365, 2.652, 13.385], [5.598, 1.404, 5.787], [8.318, 9.053, 9.094], [6.651, 0.181, 6.052], [6.735, 7.722, 7.358], [9.37, 0.597, 7.804], [4.83, 2.75, 14.731], [8.494, 4.187, 7.497], [1.124, 5.967, 8.276], [9.398, 8.479, 6.851], [2.342, 7.92, 7.129], [1.857, 1.486, 6.763], [9.701, 3.625, 10.135], [4.503, 1.09, 10.133], [2.917, 4.247, 16.21], [7.421, 3.027, 12.133], [7.057, 4.287, 8.198], [4.236, 4.753, 12.34], [2.818, 5.676, 6.059], [5.484, 4.293, 8.542], [2.065, 3.283, 12.301], [4.62, 2.615, 6.285], [8.17, 0.663, 5.616], [8.886, 5.684, 7.081], [5.158, 8.295, 11.104], [2.111, 6.053, 12.563], [5.822, 6.862, 11.627], [1.88, 10.378, 6.531], [3.575, 8.035, 11.32], [0.167, 2.488, 10.693], [1.125, 5.839, 9.86], [4.791, 5.529, 7.748], [2.692, 4.709, 11.876], [6.397, 1.808, 11.827], [1.972, 9.331, 7.764], [1.638, 6.504, 6.809], [8.266, 3.336, 10.796], [2.405, 1.782, 14.999], [5.576, 5.244, 11.589], [9.27, 1.555, 6.481], [6.573, 7.714, 5.738], [1.23, 7.311, 10.507], [0.367, 1.914, 6.204], [4.869, 4.063, 5.553], [4.02, 1.224, 12.752], [4.868, 2.918, 7.887], [9.285, 6.987, 6.199], [3.149, 9.836, 8.756], [6.736, 4.491, 12.446], [9.59, 3.572, 8.525], [6.321, 9.27, 5.266], [5.124, 0.819, 11.624], [9.541, 9.507, 8.107], [2.099, 0.884, 10.801], [3.066, 2.214, 5.966], [2.427, 4.925, 10.28], [0.346, 6.641, 5.808], [4.926, 4.562, 19.493], [6.699, 7.054, 17.931], [10.532, 9.11, 19.244], [3.247, 1.128, 22.093], [8.507, 5.912, 17.91], [8.496, 10.22, 21.614], [4.843, 10.21, 19.338], [6.745, 7.815, 23.627], [8.618, 10.09, 19.509], [6.668, 3.482, 19.512], [3.311, 6.077, 19.996], [6.874, 1.983, 17.96], [10.246, 6.376, 22.104], [3.242, 5.001, 23.578], [8.5, 3.711, 23.2], [8.36, 0.413, 17.712], [4.998, 8.962, 23.198], [5.311, 8.325, 18.72], [1.498, 7.492, 21.812], [4.995, 2.246, 21.807], [4.997, 7.494, 21.809], [3.244, 10.252, 23.561], [4.878, 5.838, 17.875], [10.024, 7.398, 18.304], [1.478, 6.609, 18.184], [2.956, 8.927, 19.433], [10.415, 2.459, 15.386], [4.363, 10.583, 15.053], [10.245, 7.814, 23.627], [3.247, 6.375, 22.104], [3.296, 0.964, 20.007], [8.431, 4.667, 19.552], [9.74, 10.394, 14.696], [10.168, 1.019, 19.952], [6.746, 6.378, 22.101], [1.47, 4.988, 19.506], [10.25, 2.561, 23.62], [1.07, 1.464, 18.029], [8.497, 8.965, 23.199], [7.382, 2.51, 16.034], [8.502, 4.97, 21.621], [1.501, 2.245, 21.802], [1.492, 10.217, 21.614], [6.802, 0.649, 19.923], [6.749, 10.257, 23.57], [6.344, 5.584, 15.754], [5.002, 10.218, 21.615], [10.251, 5.004, 23.578], [1.608, 10.429, 19.407], [3.246, 2.558, 23.627], [6.713, 5.996, 19.881], [0.705, 3.997, 17.813], [4.992, 4.968, 21.621], [4.996, 3.711, 23.202], [7.163, 8.074, 16.251], [6.747, 5.004, 23.572], [3.418, 7.364, 18.307], [4.9, 4.268, 15.971], [0.346, 8.177, 14.565], [3.427, 8.176, 16.478], [8.495, 7.494, 21.81], [10.248, 1.126, 22.094], [6.746, 2.564, 23.623], [1.497, 8.961, 23.198], [6.746, 1.129, 22.095], [3.249, 7.812, 23.63], [10.246, 10.255, 23.569], [8.498, 2.245, 21.807], [10.144, 6.147, 19.989], [10.38, 3.663, 20.106], [1.499, 3.71, 23.2], [1.497, 4.966, 21.619], [5.512, 9.731, 11.825], [9.201, 4.69, 15.225], [0.716, 1.142, 12.949], [10.375, 2.541, 18.735], [0.848, 4.607, 15.8], [3.067, 3.674, 19.231], [9.028, 7.741, 13.94], [2.89, 2.439, 17.472], [8.74, 2.964, 18.317], [10.002, 8.271, 16.548], [0.71, 0.947, 14.679], [5.07, 3.169, 17.617], [3.062, 10.727, 17.611], [1.56, 9.9, 15.345], [8.717, 3.012, 15.053], [7.993, 6.425, 14.977], [8.449, 9.647, 16.061], [3.178, 9.831, 16.086], [8.123, 8.286, 18.877], [0.993, 6.468, 15.115], [5.574, 0.531, 17.738], [1.452, 8.537, 12.911]]}, "run_times": ["melt and quench of 2 cells with the learned potential PET-MAD, 64 runs (166 atoms): 2,093 to 8,731 s each on 4 vCPUs (AMD EPYC, Intel Xeon).", "r²SCAN relaxation, 128 runs (166 atoms): 123 to 1,197 s each on 16 vCPUs (AMD EPYC, Intel Xeon).", "HSE06 single point, 4 runs (166 atoms): 577 to 977 s each on 16 vCPUs (AMD EPYC, Intel Xeon)."]}